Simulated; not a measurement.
{"formula": "SrZrN2", "space_group": "R-3m", "property": "band gap under pressure", "method": {"name": "r²SCAN, from cells of slightly less and more volume with the shape and atoms relaxed, at 0 K", "program": "dft", "known_error": "In our tests of r²SCAN on nine mostly stiff crystals without moments, the gap's dE/d ln V was on average 1.0 eV from the measured one and its dE/dP 7 meV per GPa, though a soft crystal's error per GPa can be many times that."}, "structure": {"cell": {"a": 3.373, "c": 17.751}, "sites": [["Sr", "3a", 0, 0, 0], ["Zr", "3b", 0, 0, 0.5], ["N", "6c", 0, 0, 0.2335]], "relaxed_in": "r²SCAN", "starting_structure": "a calculated one from the Materials Project"}, "values": {"gap_slope_with_pressure_meV_per_GPa": -8.2, "gap_slope_with_log_volume_eV": 1.34, "least_direct_gap_slope_with_log_volume_eV": 1.89, "hydrostatic_bulk_modulus_GPa": 162}, "ground_state": {"method": "r²SCAN", "program": "dft", "energy_above_hull_meV_per_atom": 0, "band_gap_eV": 0.63, "magnetic_order": "none"}, "notes_on_the_results": {"notes": ["With 2% less and more volume (steps of 0.02 in ln V), and the shape and atoms relaxed, the pressure changes by +3.38 and −3.11 GPa, which is a bulk modulus of 162 GPa. Each 1% of volume changes a by 0.34% and c by 0.32%.", "The r²SCAN gap changes by −28 meV when squeezed and by +26 meV when stretched, so dE/d ln V is 1.34 eV and dE/dP is −8.2 meV per GPa.", "The least direct gap changes by −40 meV when squeezed and by +36 meV when stretched, so its dE/d ln V is 1.89 eV and its dE/dP is −11.7 meV per GPa.", "The remaining notes are on the crystal's structure and ground state.", "At its size, the gap in r²SCAN is typically 20 to 40% too narrow, by our tests, and can be under half the real one."]}, "run_times": {"this_property": ["r²SCAN relaxation in a fixed cell, 5 runs (4 atoms, 784 k-points): from 6 s (1 step) to 25 s (3 steps) on 4 vCPUs, summing to 91 s.", "r²SCAN single point with band energies, 3 runs (4 atoms, 400 k-points): from 5 s (bands at 59 k-points) to 14 s (bands at 56 k-points) on 4 vCPUs, summing to 31 s.", "Together these used 8.1 vCPU-minutes."]}}